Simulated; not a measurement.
{"material": "AlN with Li on 2.08% of the cation sites and Si on 4.17% of the cation sites, stress-free", "series": ["AlN with 1 Li on cation sites and 2 X on cation sites, in a cell of 48 formula units, stress-free: the element X changes", "AlN with n Li on cation sites and 2n Si on cation sites, in a cell of 48 formula units, stress-free: the number n changes"], "method": "Plane-wave PAW DFT in our DFT code, with static nuclei, in a neutral periodic cell of 48 formula units, Al45Si2LiN48. Structures were searched with the learned potential PET-MAD, which also proposed the steps, and relaxed on r²SCAN+rVV10's forces at the k-point (¼, ¼, ¼). Values in r²SCAN, PBEsol and LDA are each relaxed again in that functional, on its own lattice, and HSE06's are single points on the r²SCAN+rVV10 structures. Energies, gaps and charges are taken on four k-points that include Γ, after a search for lower electronic states, which also tries spin in the main method, and in the others if the gap is narrow. A gap is between the last filled and the first empty level there, a defect's included. The smooth cutoff is centred at 570 eV, or 510 eV in HSE06. The cell's size and c/a are free, and it keeps its hexagonal or cubic shape. The cations are in one fixed quasi-random arrangement. Coordinations are Hoppe's effective ones, with their weighted bond lengths. The layered structure is the wurtzite's own cell, relaxed with each column's mean buckling held at zero, so it needn't be a minimum. Rock salt and zinc blende have a quasi-random arrangement of their own. Two cells' levels are lined up by the mean electrostatic potential at their N atoms. There is no vibrational, surface or interface energy.", "known_errors": ["The checks against measurements give mean differences, for r²SCAN+rVV10 unless another method is named. Our marks were set beforehand. A value's is in brackets, and changes between compositions or stresses have to be within 50% of their size, with 80% going the right way.", "The lattice constant a, against AlScN and GaScN films: 0.8% off on 13 values (mark 1%); the changes are 31% off; 9 of 9 go the right way. This met our marks.", "The ratio c/a, against AlScN, AlBN, GaScN and ZnMgO films: 0.9% off on 20 values (mark 1.5%); the changes are 33% off; 12 of 12 go the right way. This met our marks.", "The HSE06 gap, against AlScN, AlBN, AlYN and ZnMgO films: 12% off on 13 values (mark 10%); the changes are 39% off; 7 of 8 go the right way. This missed our marks.", "The dopant's share past which rock salt is lower than wurtzite, against where it first appears in films: 33% off on 4 values (mark 25%). This missed our marks. It's 49% against 35 to 40% in AlScN, 37% against 58% in ZnMgO, and 19% against 30% in AlCrN.", "Other dopants weren't checked, nor the effects of vacancies or strain.", "VASP's r²SCAN+rVV10 differs by 1% on 7 energies (of 339 meV per formula unit on average).", "In undoped crystals, on 33 energies (of 350 meV per formula unit on average), the differences from the RPA are 3% for r²SCAN+rVV10, 5% for r²SCAN, 9% for PBEsol, 6% for LDA and 4% for HSE06.", "A doped cell's stress-free phases are searched twice, the second time harder. So a lower form may remain.", "Another quasi-random arrangement of the dopants changed 36 energies between phases by 5% on average, and 27 meV per formula unit at most."], "energy_over_the_wurtzite_phase_meV_per_formula_unit": {"layered hexagonal (held flat)": {"r²SCAN+rVV10": 217.1, "r²SCAN": 227.0, "PBEsol": 182.9, "LDA": 179.3, "HSE06": 214.9, "methods_agree_on_the_sign": "yes"}, "rock salt": {"r²SCAN+rVV10": 309.2, "r²SCAN": 350.4, "PBEsol": 214.2, "LDA": 199.3, "HSE06": 298.2, "methods_agree_on_the_sign": "yes"}, "zinc blende": {"r²SCAN+rVV10": 55.9, "r²SCAN": 56.2, "PBEsol": 52.1, "LDA": 52.9, "HSE06": 60.3, "methods_agree_on_the_sign": "yes"}}, "lowest_of_these": {"r²SCAN+rVV10": "wurtzite", "r²SCAN": "wurtzite", "PBEsol": "wurtzite", "LDA": "wurtzite", "HSE06": "wurtzite"}, "changes": {"from": "AlN, stress-free", "the layered hexagonal (held flat) phase's energy over the wurtzite phase's, in meV per formula unit": {"r²SCAN+rVV10": -0.3, "r²SCAN": -0.4, "PBEsol": -1.8, "LDA": -1.9, "HSE06": -1.0, "methods_agree_on_the_sign": "too close to tell"}, "the rock salt phase's energy over the wurtzite phase's, in meV per formula unit": {"r²SCAN+rVV10": 8.3, "r²SCAN": 8.2, "PBEsol": 5.5, "LDA": 5.3, "HSE06": 7.8, "methods_agree_on_the_sign": "yes"}, "the zinc blende phase's energy over the wurtzite phase's, in meV per formula unit": {"r²SCAN+rVV10": 8.0, "r²SCAN": 7.9, "PBEsol": 7.6, "LDA": 7.8, "HSE06": 8.0, "methods_agree_on_the_sign": "yes"}, "the wurtzite phase's gap, in eV": {"r²SCAN+rVV10": -0.89, "r²SCAN": -0.9, "PBEsol": -0.81, "LDA": -0.84, "HSE06": -0.85, "methods_agree_on_the_sign": "yes"}, "the wurtzite phase's last filled and first empty levels, in eV": {"HSE06": [0.86, 0.0]}}, "phases": {"wurtzite": {"search": "PET-MAD relaxed 51 starts, of which 51 kept this phase, and r²SCAN+rVV10 refined 2.", "r²SCAN+rVV10": {"a_A": 3.1, "c_A": 4.964, "c_over_a": 1.602, "mean_u": 0.3818, "least_and_most_buckling_of_a_column_A": [0.5, 0.65], "volume_per_cation_site_A3": 20.65, "by_element": {"Al": {"coordination": 4.0, "bond_A": 1.886, "bader_charge_e": 2.5}, "Si": {"coordination": 4.0, "bond_A": 1.773, "bader_charge_e": 3.15}, "Li": {"coordination": 4.0, "bond_A": 2.019, "bader_charge_e": 0.87}, "N": {"coordination": 3.9, "bond_A": 1.881, "bader_charge_e": -2.49}}}, "r²SCAN": {"a_A": 3.103, "c_A": 4.971}, "PBEsol": {"a_A": 3.109, "c_A": 4.974}, "LDA": {"a_A": 3.084, "c_A": 4.936}, "gap_eV": {"r²SCAN+rVV10": 4.0, "r²SCAN": 4.0, "PBEsol": 3.3, "LDA": 3.58, "HSE06": 4.78}}, "layered hexagonal (held flat)": {"r²SCAN+rVV10": {"a_A": 3.284, "c_A": 4.131, "c_over_a": 1.258, "mean_u": 0.5, "least_and_most_buckling_of_a_column_A": [0.0, 0.0], "volume_per_cation_site_A3": 19.29, "by_element": {"Al": {"coordination": 4.7, "bond_A": 1.942, "bader_charge_e": 2.53}, "Si": {"coordination": 4.5, "bond_A": 1.832, "bader_charge_e": 3.17}, "Li": {"coordination": 4.8, "bond_A": 2.06, "bader_charge_e": 0.87}, "N": {"coordination": 4.6, "bond_A": 1.937, "bader_charge_e": -2.52}}}, "r²SCAN": {"a_A": 3.287, "c_A": 4.137}, "PBEsol": {"a_A": 3.296, "c_A": 4.139}, "LDA": {"a_A": 3.271, "c_A": 4.1}, "gap_eV": {"r²SCAN+rVV10": 3.94, "r²SCAN": 3.96, "PBEsol": 3.25, "LDA": 3.47, "HSE06": 4.69}, "last_filled_and_first_empty_levels'_shifts_from_the_wurtzite_phase_eV": {"HSE06": [0.4, 0.31]}}, "rock salt": {"search": "PET-MAD relaxed 51 starts, of which 51 kept this phase, and r²SCAN+rVV10 refined 2.", "r²SCAN+rVV10": {"a_A": 4.03, "volume_per_cation_site_A3": 16.36, "by_element": {"Al": {"coordination": 5.9, "bond_A": 2.014, "bader_charge_e": 2.54}, "Li": {"coordination": 6.0, "bond_A": 2.105, "bader_charge_e": 0.88}, "Si": {"coordination": 6.0, "bond_A": 1.931, "bader_charge_e": 3.16}, "N": {"coordination": 5.9, "bond_A": 2.011, "bader_charge_e": -2.54}}}, "r²SCAN": {"a_A": 4.034}, "PBEsol": {"a_A": 4.041}, "LDA": {"a_A": 4.007}, "gap_eV": {"r²SCAN+rVV10": 4.79, "r²SCAN": 4.78, "PBEsol": 3.9, "LDA": 4.03, "HSE06": 5.43}, "last_filled_and_first_empty_levels'_shifts_from_the_wurtzite_phase_eV": {"HSE06": [0.1, 0.75]}}, "zinc blende": {"search": "PET-MAD relaxed 51 starts, of which 51 kept this phase, and r²SCAN+rVV10 refined 2.", "r²SCAN+rVV10": {"a_A": 4.36, "volume_per_cation_site_A3": 20.72, "by_element": {"Al": {"coordination": 4.0, "bond_A": 1.887, "bader_charge_e": 2.49}, "Li": {"coordination": 4.0, "bond_A": 2.022, "bader_charge_e": 0.87}, "Si": {"coordination": 4.0, "bond_A": 1.776, "bader_charge_e": 3.14}, "N": {"coordination": 3.9, "bond_A": 1.882, "bader_charge_e": -2.49}}}, "r²SCAN": {"a_A": 4.365}, "PBEsol": {"a_A": 4.371}, "LDA": {"a_A": 4.337}, "gap_eV": {"r²SCAN+rVV10": 2.7, "r²SCAN": 2.74, "PBEsol": 2.08, "LDA": 2.11, "HSE06": 3.38}, "last_filled_and_first_empty_levels'_shifts_from_the_wurtzite_phase_eV": {"HSE06": [0.07, -1.33]}}}, "r²SCAN+rVV10_structure_of_the_wurtzite_phase": {"cell_A": [[9.299, 0.0, 0.0], [0.0, 10.738, 0.0], [0.0, 0.0, 9.929]], "fractional_positions": {"Al": "0.9995 0.9991 0.0017; 0.1664 0.2497 0.0013; 0.0003 0.1664 0.2503; 0.1669 0.4177 0.2497; 0.9992 0.0007 0.5002; 0.1648 0.2495 0.5008; 0.9996 0.1659 0.7513; 0.1659 0.4160 0.7511; 0.9997 0.5008 0.0011; 0.1668 0.7491 0.0024; 0.9966 0.6683 0.2487; 0.1681 0.9157 0.2477; 0.9997 0.5013 0.4983; 0.1683 0.7483 0.4996; 0.9997 0.6671 0.7509; 0.1655 0.9150 0.7498; 0.3339 0.9991 0.0012; 0.5000 0.2492 0.0005; 0.3326 0.1656 0.2487; 0.5020 0.4176 0.2479; 0.5015 0.2507 0.4990; 0.3319 0.1687 0.7505; 0.3324 0.5010 0.9998; 0.5014 0.7497 0.0046; 0.3369 0.6676 0.2486; 0.4987 0.9151 0.2471; 0.3352 0.4992 0.4979; 0.5004 0.7481 0.4987; 0.3351 0.6677 0.7519; 0.5015 0.9163 0.7501; 0.6667 0.9997 0.0012; 0.8338 0.2511 0.0020; 0.6668 0.1674 0.2491; 0.8303 0.4182 0.2485; 0.6671 0.0010 0.4995; 0.8335 0.2511 0.4992; 0.6688 0.1676 0.7518; 0.8336 0.4156 0.7503; 0.6687 0.5021 0.0022; 0.8324 0.7495 0.0037; 0.8331 0.9134 0.2486; 0.6646 0.5018 0.4954; 0.8310 0.7485 0.4983; 0.6652 0.6676 0.7461; 0.8330 0.9161 0.7505", "Si": "0.3339 0.9998 0.5009; 0.5004 0.4167 0.7514", "Li": "0.6666 0.6664 0.2498", "N": "0.0021 0.0009 0.1930; 0.1675 0.2503 0.1926; 0.0003 0.1666 0.4416; 0.1683 0.4154 0.4422; 0.0008 0.9997 0.6905; 0.1666 0.2499 0.6908; 0.0002 0.1664 0.9416; 0.1670 0.4159 0.9406; 0.0005 0.4993 0.1917; 0.1672 0.7493 0.1931; 0.0016 0.6682 0.4413; 0.1771 0.9217 0.4448; 0.0004 0.5000 0.6898; 0.1682 0.7489 0.6902; 0.0011 0.6662 0.9401; 0.1677 0.9167 0.9396; 0.3321 0.0019 0.1906; 0.4972 0.2485 0.1907; 0.3337 0.1574 0.4458; 0.4983 0.4141 0.4395; 0.3338 0.0021 0.6806; 0.4995 0.2591 0.6936; 0.3333 0.1660 0.9392; 0.4988 0.4158 0.9293; 0.3336 0.4989 0.1893; 0.4900 0.7563 0.1887; 0.3331 0.6651 0.4419; 0.4898 0.9226 0.4446; 0.3431 0.4947 0.6936; 0.4972 0.7520 0.6909; 0.3332 0.6659 0.9402; 0.4996 0.9183 0.9387; 0.6658 0.0010 0.1925; 0.8350 0.2486 0.1922; 0.6659 0.1673 0.4416; 0.8330 0.4171 0.4419; 0.6655 0.0022 0.6900; 0.8338 0.2495 0.6904; 0.6667 0.1677 0.9414; 0.8345 0.4166 0.9390; 0.6653 0.4873 0.1849; 0.8430 0.7551 0.1873; 0.6653 0.6669 0.4575; 0.8334 0.9175 0.4416; 0.6564 0.4925 0.6940; 0.8346 0.7502 0.6916; 0.6661 0.6666 0.9371; 0.8328 0.9180 0.9400"}}, "run_times": ["one phase's search with PET-MAD, and its r²SCAN+rVV10 relaxations in our DFT code, 6 runs (96 atoms): 91 to 190 s each on 8 vCPUs (AMD EPYC, AMD EPYC 9755, Intel Xeon).", "one route's r²SCAN+rVV10 relaxations and elastic bands in our DFT code, with starts and steps from PET-MAD (96 atoms): 570 s on 8 vCPUs (AMD EPYC 9755).", "r²SCAN+rVV10 single points in our DFT code, with a search for lower electronic states and Bader charges (96 atoms): 351 s on 8 vCPUs (AMD EPYC 9755).", "the phases, bands and saddle relaxed again in r²SCAN, in our DFT code, with steps from PET-MAD (96 atoms): 324 s on 8 vCPUs (AMD EPYC 9755).", "r²SCAN single points in our DFT code, with a search for lower electronic states (96 atoms): 112 s on 8 vCPUs (AMD EPYC 9755).", "the phases, bands and saddle relaxed again in PBEsol, in our DFT code, with steps from PET-MAD (96 atoms): 247 s on 8 vCPUs (AMD EPYC 9755).", "PBEsol single points in our DFT code, with a search for lower electronic states (96 atoms): 49 s on 8 vCPUs (AMD EPYC 9755).", "the phases, bands and saddle relaxed again in LDA, in our DFT code, with steps from PET-MAD (96 atoms): 287 s on 8 vCPUs (AMD EPYC 9755).", "LDA single points in our DFT code, with a search for lower electronic states (96 atoms): 49 s on 8 vCPUs (AMD EPYC 9755).", "HSE06 single points in our DFT code, with a search for lower electronic states (96 atoms): 29 s on one H100."]}